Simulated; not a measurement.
{"formula": "BiMnPtO6", "space_group": "P4_2nm", "property": "magnetic ground state among collinear orders", "method": {"name": "r²SCAN", "program": "dft", "known_error": "On oxides and halides that come out as metals without a U in our tests, it told rightly whether a magnet has a net moment or is an antiferromagnet in 25 of 44, and gave moments to 32 of 38 that have no magnetic order. Its competing phases and elements may have used any of our builds. Put on one zero, their energies agreed within 0.13 meV per atom in nine of ten, but about one magnetic run in fifty ended in another state."}, "notes": ["The moments are spins alone, and a site's is that within a sphere whose radius is about 0.4 of its atom's shortest bond.", "The values with spin–orbit coupling rest on a further run, with no atom moved and the spins started along c. All the others leave it out.", "Plain r²SCAN's moments in the antiferromagnetic metals that we tested were about right where the measured ones are large, but 1 to 2 μB too high where those are about 2 μB or less. Plain r²SCAN also gives moments, small or large, to many metals that have no magnetic order.", "Without a U, r²SCAN can turn an insulating oxide or halide with moments into a metal."], "caution": "Some of these results are doubtful; see the notes after them.", "structure": {"cell": {"a": 4.69, "c": 9.513}, "sites": [["Bi", "2a", 0, 0, 0], ["Mn", "2a", 0, 0, 0.3315], ["Pt", "2a", 0, 0, 0.6675], ["O", "4c", 0.1768, 0.1768, 0.4935], ["O", "4c", 0.2023, 0.2023, 0.8247], ["O", "4c", 0.1973, 0.1973, 0.1783]], "relaxed_in": "r²SCAN", "starting_structure": "a calculated one from the Alexandria database"}, "values": {"magnetic_order": "antiferromagnetic", "kind_of_order_is_decided_in_this_method": true, "net_moment_μB_per_formula_unit": 0.0, "site_moments_μB": {"Mn": [2.96, -2.96]}, "with_spin_orbit": {"sizes_of_spin_moments_μB": {"Mn": 2.96}}, "without_it_on_the_same_k_points": {"sizes_of_spin_moments_μB": {"Mn": 2.96}}, "list_of_orders": [{"order": "the ground state's order (spins opposed in all of the Mn–Mn pairs at 4.69 Å and half at 5.80 Å)", "energy_meV_per_magnetic_atom": -34}, {"order": "spins opposed in none of the Mn–Mn pairs at 4.69 Å and all at 5.80 Å", "energy_meV_per_magnetic_atom": -33}, {"order": "spins opposed in half of the Mn–Mn pairs at 4.69 Å and half at 5.80 Å", "energy_meV_per_magnetic_atom": -23}, {"order": "spins opposed in none of the Mn–Mn pairs at 4.69 Å and half at 5.80 Å", "energy_meV_per_magnetic_atom": -19.5}, {"order": "parallel spins", "energy_meV_per_magnetic_atom": 0}]}, "ground_state": {"method": "r²SCAN", "program": "dft", "energy_above_hull_meV_per_atom": 140}, "notes_on_the_results": {"notes": ["By their coarse meshes of k-points, the list's energies can be several meV off.", "Spins are opposed in all of the Mn–Mn pairs at 4.69 Å and in half at 5.80 Å. The spins form (111) layers 1.6 Å apart, two up and two down.", "This is the lowest state found from 11 collinear starts. The list's distances and energies, per Mn, are from rougher runs with fewer k-points, on the structure relaxed from parallel spins. With the two compared states relaxed and with the full k-points, this state lies 38 meV per Mn below parallel spins. The list leaves out the state without moments, which lies at +1776."]}}